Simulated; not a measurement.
{"formula": "Ac2MgTiS6", "space_group": "C2/m", "property": "refractive index and optical absorption", "method": {"name": "r²SCAN by independent particles, moved to HSE06's gap, without excitons, local fields, phonons or spin–orbit coupling", "program": "dft", "known_error": "In our tests on 54 crystals with direct gaps over 1.2 eV, it missed the refractive index measured below the gap by 3% on average, while Abbe numbers were about a quarter too high, and absorption near the edge was often only half the measured."}, "notes": ["The onsets share the error of HSE06's gap. In our tests on 150 semiconductors to which it gave 1 to 4 eV, HSE06 missed the measured gap by 0.3 eV on average, and was up to about 1 eV too narrow in ionic ones.", "The remaining notes are on the crystal's structure and ground state.", "The gap in r²SCAN is typically 20 to 30% too narrow, by our tests."], "caution": "Some of these results are doubtful; see the notes after them.", "values": {"refractive_index_at_long_wavelengths": 2.78, "electronic_permittivity": 7.7, "refractive_index_at_589_nm": 3.46, "refractive_index_at_589_nm_by_polarisation": {"at 4° from c": 3.28, "nearly perpendicular to the bc plane": 3.47, "along b": 3.62}, "birefringence_at_long_wavelengths": 0.039, "birefringence_at_589_nm": 0.342, "abbe_number": null, "onset_of_direct_absorption_at_1_per_μm_eV": 1.96, "onset_above_band_gap_eV": 0.15, "onset_of_direct_absorption_at_10_per_μm_eV": 2.27, "direct_absorption_at_589_nm_per_μm": 3.7, "efficiency_of_an_ideal_solar_cell_0.5_μm_thick_by_direct_absorption_percent": 22.4}, "structure": {"cell": {"a": 11.789, "b": 6.735, "c": 6.976, "beta": 125.28}, "sites": [["Mg", "2a", 0, 0, 0], ["Ac", "4i", 0.2495, 0, 0.7351], ["Ti", "2d", 0, 0.5, 0.5], ["S", "4i", 0.257, 0, 0.167], ["S", "8j", 0.0502, 0.2521, 0.308]], "relaxed_in": "r²SCAN", "starting_structure": "a calculated one from the Alexandria database"}, "ground_state": {"method": "r²SCAN", "program": "dft", "energy_above_hull_meV_per_atom": 22, "magnetic_order": "none"}, "notes_on_the_results": {"notes": ["Every transition is moved up by 0.65 eV, which makes the least direct gap 1.84 eV, as in HSE06. The band gap in HSE06 is 1.81 eV, and without phonons nothing is absorbed between the two.", "The transition across r²SCAN's least direct gap, at Γ, is weak: its Kane energy 2|p|²/m is 0.20 eV, as a mean over polarisations. The first transition at that point whose mean Kane energy is 1 eV or more lies 1.16 eV higher.", "Some polarisation reaches 1 per μm at 1.88 eV, and at 2.15 eV all of them do, a spread of 0.28 eV. The first polarisation lies along b and the last at 3° from c, 90° apart.", "Up to 9 eV, the mean ε₂, smoothed by 0.1 eV, has peaks of 7.7 at 2.6 eV, 6.2 at 4.4 eV and 9.8 at 6.3 eV.", "Light of 589 nm lies above the direct gap, so the index there is the real part of a complex one, which we haven't tested and which can change fast with the wavelength. The mean index rises by 0.2337 from 656 to 486 nm, for an Abbe number of 10.5, which doesn't count, since the crystal absorbs at or near those wavelengths.", "Sunlight (AM1.5G) offers 19.3 mA/cm² above the band gap of 1.81 eV, of which a film 500 nm thick on a mirror, with no reflection at its front, absorbs 16.1. With only the radiative loss of a perfect absorber with that gap, a film's efficiency would be 22.4%."]}, "run_times": {"this_property": ["HSE06 single point (10 atoms, 4×4×4 k-mesh): 46 s on 16 vCPUs (Intel Xeon).", "r²SCAN single point with independent-particle optics, 2 runs (10 atoms, 72 k-points): 14 s (1 k-point for the optics, 44 empty bands) and 5.4 min (72 empty bands, k·p interpolation between the k-points) on 4 vCPUs (AMD EPYC).", "Together these used 35 vCPU-minutes."]}}